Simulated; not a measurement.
{"formula": "GdSiBr", "space_group": "P-3m1", "property": "magnetic ground state among collinear orders", "method": {"name": "r²SCAN+rVV10", "program": "dft", "known_error": "On compounds whose moments are Gd's in our tests, it told rightly whether a magnet has a net moment or is an antiferromagnet in 74 of 88, and gave a net moment to 14 of the 68 antiferromagnets. Its competing phases and elements may have used any of our builds. Put on one zero, their energies agreed within 0.13 meV per atom in nine of ten, but about one magnetic run in fifty ended in another state."}, "notes": ["The moments are spins alone, and a site's is that within a sphere whose radius is about 0.4 of its atom's shortest bond.", "Without a U, r²SCAN+rVV10 can turn an insulating oxide or halide with moments into a metal."], "caution": "Some of these results are doubtful; see the notes after them.", "values": {"magnetic_order": "antiferromagnetic", "kind_of_order_is_decided_in_this_method": true, "net_moment_μB_per_formula_unit": 0.0, "site_moments_μB": {"Gd": [7.06, -7.06]}, "list_of_orders": [{"order": "spins opposed in all of the Gd–Gd pairs at 3.86 Å, none at 4.04 Å and none at 6.74 Å", "energy_meV_per_magnetic_atom": -16.5}, {"order": "the ground state's order (spins opposed in all of the Gd–Gd pairs at 3.86 Å, none at 4.04 Å and all at 6.74 Å)", "energy_meV_per_magnetic_atom": -16.5}, {"order": "spins opposed in all of the Gd–Gd pairs at 3.86 Å, 2/3 at 4.04 Å and none at 6.74 Å", "energy_meV_per_magnetic_atom": -10.5}, {"order": "spins opposed in none of the Gd–Gd pairs at 3.86 Å, 2/3 at 4.04 Å and none at 6.74 Å", "energy_meV_per_magnetic_atom": -9.3}, {"order": "parallel spins", "energy_meV_per_magnetic_atom": 0}]}, "structure": {"cell": {"a": 4.032, "c": 10.615}, "sites": [["Gd", "2c", 0, 0, 0.1822], ["Si", "2d", "1/3", "2/3", 0.0094], ["Br", "2d", "1/3", "2/3", 0.6455]], "relaxed_in": "r²SCAN+rVV10", "starting_structure": "a calculated one from the Alexandria database"}, "ground_state": {"method": "r²SCAN+rVV10", "program": "dft", "energy_above_hull_meV_per_atom": 0}, "notes_on_the_results": {"notes": ["By their coarse meshes of k-points, the list's energies can be several meV off.", "Spins are opposed in all of the Gd–Gd pairs at 3.87 Å and in none at 4.03 Å. The spins form alternating (001) layers, 3.9 to 6.7 Å apart.", "This is the lowest state found from nine collinear starts. The list's distances and energies, per Gd, are from rougher runs with fewer k-points, on the structure relaxed from parallel spins. With the two compared states relaxed and with the full k-points, this state lies 19.4 meV per Gd below parallel spins. The order that is lowest in the list has no final run to set against this one, so the pattern of the opposed spins is in doubt. The list leaves out further states, from −9.3 up.", "r²SCAN+rVV10 can choose the wrong magnetic order in a metal."]}}